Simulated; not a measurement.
{"formula": "Zn2OS", "space_group": "I-42d", "property": "lattice thermal conductivity", "of": {"temperature_K": 300}, "method": {"name": "the phonons' Boltzmann equation with three-phonon, four-phonon and isotope scattering, and wave-like tunnelling between branches, on forces from r²SCAN", "program": "The DFT code, phono3py 4.13 and FourPhonon 1.3, with our own scripts for the force constants", "known_error": "In our test of r²SCAN near 300 K on 44 crystals that are bonded in three dimensions, it lay typically 13% above single crystals' measured values and 50% above polycrystals', and one in ten was off by a factor of 2."}, "notes": ["The crystal is taken as perfectly ordered, and any mixing of its elements on one kind of site, as in a solid solution, would usually lower the conductivity, and greatly if their masses differ widely.", "The conductivity is a mean over directions, for the perfect lattice as it is at 0 K, whether or not that survives to this temperature.", "The force constants were fitted to the forces in 140 randomly displaced supercells, with Born charges found by perturbation theory with r²SCAN.", "The strongest bonds set the cubic forces' share, which says little of a loosely held atom.", "The carriers' medians are weighted by the heat that each mode carries, and that of the free path needn't be the product of the other two. These medians follow whichever modes still carry the heat, so more scattering can raise them.", "Branches are counted from the lowest at each wavevector.", "The phonons' mesh has 1,210 wavevectors, and a listed mode's share of the heat is that of all its equivalent wavevectors together. The modes nearest Γ also stand for the longer waves that the mesh misses, so their shares, and those of the lowest frequencies, depend on the mesh.", "Tunnelling between branches is in the conductivity, and is left out of the shares of the heat and of the medians.", "The grains' walls are taken to scatter every phonon. The values by axis within one grain have the bulk crystal's tunnelling.", "Wavevectors q are in the reciprocal axes of the conventional cell.", "The remaining notes are on the crystal's structure and ground state.", "The gap of an oxide of Zn, Cd, In or tetravalent Sn in r²SCAN is often half the real one."], "values": {"conductivity_W_per_m_K": 21, "conductivity_by_axis_W_per_m_K": {"a": 20, "b": 20, "c": 22}, "isotopically_pure_conductivity_W_per_m_K": 22, "conductivity_in_100_nm_grains_W_per_m_K": 8.2, "conductivity_by_axis_within_one_100_nm_grain_W_per_m_K": {"a": 8.0, "b": 8.0, "c": 8.7}, "frequency_below_which_heat_is_carried_in_100_nm_grains_cm-1": {"50%": 71, "90%": 150}, "percent_of_heat_by_the_lowest_three_branches_in_100_nm_grains": 73, "lattice_thermal_diffusivity_mm2_per_s": 9.0, "isochoric_heat_capacity_MJ_per_m3_K": 2.34, "heat_carriers": {"median_free_path_nm": 180, "median_speed_km_per_s": 3.0, "median_lifetime_ps": 55, "percent_of_heat_capacity_that_carries_half_the_heat": 0.74}, "frequency_below_which_heat_is_carried_cm-1": {"50%": 54, "90%": 106}, "percent_of_heat_by_frequency_cm-1": {"0 to 20": 5, "20 to 40": 24, "40 to 60": 28, "60 to 80": 27, "80 to 100": 6, "100 to 120": 3, "120 to 140": 3, "140 to 160": 3, "over 160": 3}, "percent_of_heat_by_branch": {"1": 31, "2": 29, "3": 29, "4": 1, "5": 1, "6": 1, "7 to 24": 8}, "modes_that_carry_the_most_heat": [{"branch": 3, "at": "q = (1/11, 0, 1/5)", "equivalent_wavevectors": 8, "frequency_cm-1": 53, "speed_km_per_s": 5.7, "lifetime_ps": 110, "percent_of_heat": 6.2}, {"branch": 3, "at": "q = (1/11, 0, 0)", "equivalent_wavevectors": 4, "frequency_cm-1": 32, "speed_km_per_s": 5.2, "lifetime_ps": 220, "percent_of_heat": 5.5}, {"branch": 1, "at": "q = (1/11, 0, 0)", "equivalent_wavevectors": 4, "frequency_cm-1": 17, "speed_km_per_s": 2.9, "lifetime_ps": 520, "percent_of_heat": 4.0}, {"branch": 3, "at": "q = (1/11, 1/11, 1/5)", "equivalent_wavevectors": 8, "frequency_cm-1": 68, "speed_km_per_s": 5.8, "lifetime_ps": 62, "percent_of_heat": 3.2}, {"branch": 3, "at": "q = (1/11, 1/11, 0)", "equivalent_wavevectors": 4, "frequency_cm-1": 48, "speed_km_per_s": 5.4, "lifetime_ps": 110, "percent_of_heat": 2.6}, {"branch": 2, "at": "q = (1/11, 0, 0)", "equivalent_wavevectors": 4, "frequency_cm-1": 21, "speed_km_per_s": 3.4, "lifetime_ps": 220, "percent_of_heat": 2.4}, {"branch": 3, "at": "q = (0, 0, 1/5)", "equivalent_wavevectors": 2, "frequency_cm-1": 36, "speed_km_per_s": 5.3, "lifetime_ps": 150, "percent_of_heat": 2.3}, {"branch": 2, "at": "q = (1/11, 0, 1/5)", "equivalent_wavevectors": 8, "frequency_cm-1": 33, "speed_km_per_s": 3.4, "lifetime_ps": 100, "percent_of_heat": 2.2}], "heat_capacity_weighted_anharmonic_linewidth_percent_of_frequency": 1.4, "cubic_forces_at_classical_thermal_displacements_percent_of_harmonic": 21, "four_phonon_percent_of_heat_carrying_phonons_scattering": 12, "tunnelling_percent_of_conductivity": 1}, "structure": {"cell": {"a": 4.958, "c": 9.901}, "sites": [["Zn", "8d", 0.1943, 0.25, 0.125], ["O", "4a", 0, 0, 0], ["S", "4b", 0, 0, 0.5]], "relaxed_in": "r²SCAN", "starting_structure": "a calculated one from the Open Quantum Materials Database"}, "ground_state": {"method": "r²SCAN", "program": "dft", "energy_above_hull_meV_per_atom": 65, "magnetic_order": "none"}, "notes_on_the_results": {"notes": ["The conductivity would be 14% higher without four-phonon scattering, and unchanged in the relaxation-time approximation.", "Our own correction for the longest sound waves, which phono3py's mesh samples poorly, gives 13% of the conductivity.", "By the fitted force constants, the lowest optical mode at Γ is 102 cm⁻¹, with 88% of its kinetic energy on Zn and 11% on S; and the lowest mode of the waves that double the cell, at q = (1/2, 1/2, 0), is 74 cm⁻¹, with 77% of its kinetic energy on Zn and 20% on S.", "A separate calculation of its harmonic spectrum, by frozen waves, found no imaginary mode at its own wavevectors."]}, "run_times": {"this_property": ["Drawing of randomly displaced supercells: 1 s on 4 vCPUs (Intel Xeon).", "r²SCAN single point, 58 runs (40 atoms): from 8 s (12 k-points) to 18 s (24 k-points) on 16 vCPUs (AMD EPYC), summing to 11 min.", "r²SCAN single point, 86 runs: from 11 s (24 atoms, 18 k-points) to 28 s (32 atoms, 16 k-points) on 4 vCPUs (AMD EPYC), summing to 25 min.", "r²SCAN DFPT permittivity and Born charges with their ground state (8 atoms, 128 k-points, further k-points of its own for the field's response): 29 s on 4 vCPUs (AMD EPYC 9R45).", "phono3py and FourPhonon, phonon Boltzmann transport with three-phonon scattering and randomly sampled four-phonon processes, after a fit of force constants to given forces (8 atoms, 1,210 three-phonon q-points): 3.4 min on 16 vCPUs (AMD EPYC).", "Together these used 5.5 vCPU-hours."]}}